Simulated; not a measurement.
{"step": "Ir(chd)* + O* → Ir* + cyclo[CH(O)CHCH2CH2CHCH]*", "abbreviations": {"chd": "1,3-cyclohexadiene, C6H8"}, "face": "Ir(100)", "about": "Part of a network of reactions for the thermal atomic layer deposition of Ir on itself. The slab was cut from the crystal at rev-vdW-DF2's lattice (a = 3.859 Å), and is 7.7 Å thick, with its lowest 60% of atoms held. In rev-vdW-DF2 its surface energy is 22% above that of the lowest face that was tried, (111). In rev-vdW-DF2's tests of this slab with Cl, CO and an adatom, a finer k-mesh than the energies' moved an energy of adsorption by up to 0.009 eV (0.5%), a wider cell (where the site was the same) by 0.02 eV (0.9%), and more held layers by 0.06 eV (3.3%), where the percentages are of those energies' mean size. This face is as it was cut. A real clean Ir(100) takes on a denser, nearly hexagonal top layer, which many adsorbates undo, and which wasn't calculated.", "method": "Plane-wave PAW DFT in our DFT code. rev-vdW-DF2 made the structures and vibrations, from starts that learned potentials proposed, and r²SCAN+rVV10, optB88-vdW and RPBE are single points on those structures. optB88-vdW is close kin to rev-vdW-DF2, so their agreement shows little, and RPBE has no dispersion, so it binds large fragments too weakly. A star marks what is adsorbed. Each fragment is alone in its cell on a clean face, where a film that grows is crowded and rough. Energies are electronic, with no zero-point energy unless they say so. The slab is Ir80, with its lowest 48 atoms held, in a cell of 1.19 nm² by 27.5 Å, with a dipole correction. Its k-mesh is 2×2 shifted for structures and 3×3 shifted for energies, which are extrapolated from a Gaussian smearing of 0.2 eV. Each energy had a search for lower electronic states. rev-vdW-DF2's also tested for a magnet, and the other methods have spin only where it found one. Wavenumbers are with the slab held still, so by the reduced mass the stretch of a bond to one of its atoms is too low, by up to about half where that atom is much the lighter. Reactants and products are each at their lowest found, and apart, from runs that aren't among those timed here. Atoms count as bonded within 1.22 times the sum of their covalent radii plus 0.1 Å, and hollows of different stacking aren't told apart.", "search": "The learned potential PET-MAD began 32 scans, and refined the lowest. Another learned potential climbed from 32 copies of the lowest tops. DFT tried 1 of the lowest paths, and a lower one may exist. Moves between sites and conformers are taken to be faster than the step. One calculator jumped between all these structures, which is the likely cause of any warning on its trajectory's energy.", "known_errors": ["Against 15 barriers of small molecules on Ru, Rh, Ir and NiAl, derived from measurements (three are those of functionals that match molecular beams, one of them RPBE), the mean absolute error was 0.41 eV (46% of the mean size) in rev-vdW-DF2, 0.50 (55%) in r²SCAN+rVV10, 0.35 (39%) in optB88-vdW and 0.16 (18%) in RPBE. On average rev-vdW-DF2 put the 7 from the gas 0.56 eV (77%) too low, the 5 splittings on the surface 0.29 eV (31%) too low and the 3 recombinations 0.28 eV (22%) too high. In rev-vdW-DF2, 29 differences between them of over 0.2 eV (0.87 on average) were 58% off, and 86% had the right sign. So rev-vdW-DF2 missed our pass mark (0.2 eV and 25%, with differences under 50% off and 85% right in sign). RPBE met it. Trends between faces are barely tested. No measured case had a halogen, a precursor or a large ligand, or was on Mo or a silicide.", "In all 26 whole reactions that were checked against tabulated enthalpies (of metal halides, carbonyls and RuO₄), all four methods put the way from the gaseous precursor to the film too far uphill, by a mean 1.6 to 1.9 eV a molecule (47% to 57% of the mean size). Their spread doesn't show this error, and how it's shared among the steps is unknown.", "A random 162 steps were searched again on PET-MAD alone, about three times as hard and from another seed. In rev-vdW-DF2 its top was over 0.1 eV lower (about 14% of a typical barrier) in 24, and that much higher in 11. Only 10 of the lower ones were converged saddles that lead to the products, and those were at most 0.5 eV lower.", "As a test of the program alone, VASP made r²SCAN+rVV10 single points on the same structures for 1099 steps of smaller fragments without spin. Its barriers differed from our DFT code's by a mean 0.004 eV (0.6% of their mean size), and by at most 0.03."], "outcome": "The top is a saddle that was converged on DFT's forces, with a negative curvature along its mode. DFT relaxations from its two sides gave the structures before and after it. Those could stop at 0.05 eV/Å, so either may be a shelf and no true minimum. It's the highest point of a path of several stages, not all of which DFT followed.", "reaction_energy_eV": {"rev-vdW-DF2": 0.33, "r²SCAN+rVV10": 0.28, "optB88-vdW": 0.34, "RPBE": 1.02, "range": "0.74 eV, 150% of their mean size (0.06 eV without RPBE)", "signs": "agree"}, "in_rev-vdW-DF2": {"apart": {"Ir(chd)*": "Ir to 4 Ir", "O*": "O to 2 Ir", "Ir*": "Ir to 4 Ir", "cyclo[CH(O)CHCH2CH2CHCH]*": "O to 2 Ir; C to 1 Ir (×3)"}, "along_the_path": {"before": {"eV_against_the_top_on_the_structures_mesh": -1.1, "parting_Ir1–C4_Å": 2.19, "forming_C2–O16_Å": 1.46, "bonded": "Ir to 4 Ir; C to 1 Ir; O to 2 Ir"}, "top": {"eV_against_the_top_on_the_structures_mesh": 0.0, "parting_Ir1–C4_Å": 3.27, "forming_C2–O16_Å": 1.45, "bonded": "Ir to 4 Ir; C to 1 Ir; O to 2 Ir"}, "after": {"eV_against_the_top_on_the_structures_mesh": -0.2, "parting_Ir1–C4_Å": 4.83, "forming_C2–O16_Å": 1.48, "bonded": "Ir to 4 Ir; C to 1 Ir; O to 2 Ir"}}, "at_the_top": {"bonds_to_the_slab_Å": {"Ir1–Ir(s)": [2.53, 2.54, 2.56, 2.58], "C14–Ir(s)": [2.18], "O16–Ir(s)": [2.01, 2.05]}, "own_bonds_Å": {"C2–C4": 1.5, "C4–C6": 1.35, "C6–C8": 1.5, "C8–C11": 1.54, "C2–C14": 1.54, "C11–C14": 1.52, "C2–O16": 1.45}, "bader_charge_e": -0.54, "bader_charges_e": {"Ir1": -0.1, "C2": 0.43, "C4": -0.06, "C6": -0.03, "C8": 0.04, "C11": 0.03, "C14": -0.1, "O16": -0.94}, "work_function_eV": {"clean": 5.81, "with_it": 4.53}, "d_band_centre_of_the_bonded_atoms_when_clean_eV": -2.02, "largest_move_of_a_slab_atom_Å": 0.29, "wavenumbers_cm-1": "58i 65 87 94 101 106 137 150 214 253 325 381 478 502 553 634 711 732 800 863 889 923 933 949 959 1024 1028 1081 1122 1166 1203 1220 1266 1278 1293 1321 1368 1400 1420 1613 2820 2897 2903 2962 2973 2994 3047 3067", "structure_Å": "Ir1 0.00 0.00 1.70; C2 -3.87 0.48 2.74; H3 -4.80 0.05 3.16; C4 -2.68 0.11 3.57; H5 -2.43 -0.95 3.61; C6 -2.03 1.03 4.30; H7 -1.21 0.71 4.96; C8 -2.43 2.47 4.29; H9 -3.21 2.64 5.06; H10 -1.58 3.11 4.57; C11 -2.95 2.89 2.90; H12 -2.07 2.87 2.23; H13 -3.31 3.93 2.91; C14 -4.04 1.96 2.37; H15 -5.04 2.33 2.63; O16 -3.68 -0.08 1.41; Ir(s) -1.27 1.42 0.04; Ir(s) -1.29 -1.42 0.04; Ir(s) 1.44 1.39 0.06; Ir(s) 1.43 -1.37 0.07; Ir(s) -4.06 1.55 0.23; Ir(s) -4.08 -1.52 0.06"}}, "run_times": ["a search for a fragment's poses with the learned potential PET-MAD (95 atoms): 585 s on 16 vCPUs (Intel Xeon).", "a search for a step's saddles with the learned potential PET-MAD (96 atoms): 2,330 s on 16 vCPUs (AMD EPYC).", "rev-vdW-DF2 search for a saddle and its ends in our DFT code, with the learned potential PET-MAD choosing the steps (96 atoms): 1,488 s on 16 vCPUs (Intel Xeon).", "rev-vdW-DF2 relaxation of a slab in our DFT code (80 atoms): 58 s on 16 vCPUs (Intel Xeon).", "rev-vdW-DF2 single point on a slab in our DFT code, with a search for lower electronic states, 3 runs (80 to 96 atoms): 70 to 799 s each on 16 vCPUs (AMD EPYC, Intel Xeon).", "r²SCAN+rVV10 single point on a slab in our DFT code, with a search for lower electronic states, 2 runs (80 to 96 atoms): 261 to 880 s each on 16 vCPUs (AMD EPYC, Intel Xeon).", "optB88-vdW single point on a slab in our DFT code, with a search for lower electronic states, 2 runs (80 to 96 atoms): 65 to 207 s each on 16 vCPUs (AMD EPYC, Intel Xeon).", "RPBE single point on a slab in our DFT code, with a search for lower electronic states, 2 runs (80 to 96 atoms): 49 to 103 s each on 16 vCPUs (AMD EPYC, Intel Xeon).", "searches for saddles and their ends with a learned potential, and not DFT (96 atoms): 22 s on one shared H100.", "rev-vdW-DF2 force constants of an adsorbate by finite differences in our DFT code, 3 runs (96 atoms): 774 to 920 s each on 16 vCPUs (AMD EPYC)."]}